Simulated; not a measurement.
{"material": "amorphous SiO₂/largely crystalline HfO₂ with an oxide layer of 75% Te and 25% Zr", "family": "dipole layers between amorphous silica and largely crystalline hafnia", "design": {"dopant": "Te", "codopant": "Zr", "share": 25}, "added_cations_1e14_per_cm2": {"Te": 5.44, "Zr": 1.81}, "method": "Learned potentials made this structure. NEP89 quenched the two films, and PET-MAD relaxed them, and then, with every mass set to 25 u, melted the middle of the stack at 5000 K, held it at 3200 K for 4.5 ps, cooled it to 1400 K in 9 ps and then to 100 K, and relaxed it. r²SCAN at 500 eV (PAW, Γ point, dipole correction) then relaxed it for up to 12 steps, towards 0.12 eV/Å. Atoms tagged 0 stayed where the potentials put them, and those tagged 2 moved as one body. The undoped stacks' and crystalline oxides' values were calculated beforehand in the DFT code, with the same PAW files. A threshold shift is the vacuum step of a blank, which is the same stack with a layer of HfO₂, less this stack's.", "check_against_measurements": "This method missed its check: for six elements, differences between mean shifts were 0.32 V off, where 0.25 was allowed and predicting no change gives 0.44. That supports a large change's direction, and not its size. The other quantities are unchecked. No measured shift was compared for Te. No measured shift was compared for Zr.", "limits": "There is no silicon channel, gate metal or fixed charge, and the layer was put at the interface by hand. The potentials have no explicit long-range electrostatics. PET-MAD's energies favour large dipoles more than r²SCAN's do, so it probably exaggerates differences between layers. The slab's free faces can set its gap. The melt's height is fixed by an assumed volume for each oxide, which the added thickness mostly repeats.", "note": "This is one small glass. Its step scatters from glass to glass by 0.6 to 1.2 V, depending on the layer, so only the mean of many is a prediction. A state's shares are as the DFT code divides it among the atoms, and another division would give other shares.", "zero_of_the_shifts": "The blank only adds HfO₂ to HfO₂, which should shift nothing, yet its vacuum step lies 0.26 ± 0.05 V from that of the stack with no layer, for an unknown cause. So the zero of these shifts is unsure by about that much, and those from the blank were mostly more negative than the measured ones.", "threshold_shift_of_all_cells_V": {"mean": -0.697, "standard_error": 0.067, "cells": 126, "mean_from_the_stack_with_no_layer": -0.439}, "r2SCAN": {"vacuum_step_hafnia_less_silica_eV": -0.641, "slab_gap_eV": 3.536, "highest_filled_state_shares": {"Si": 0.0, "O": 0.94, "Hf": 0.06, "Te": 0.0, "Zr": 0.0}, "lowest_empty_state_shares": {"Si": 0.01, "O": 0.47, "Hf": 0.04, "Te": 0.45, "Zr": 0.04}, "threshold_shift_V": -0.867, "largest_force_left_eV_per_angstrom": 0.15, "dopants": {"Te": {"effective_coordination_number": 3.56, "oxygen_bond_angstrom": 1.965, "share_of_its_oxygens_on_Si": 0.33, "share_of_its_oxygens_on_Hf": 0.43}, "Zr": {"effective_coordination_number": 5.33, "oxygen_bond_angstrom": 2.073, "share_of_its_oxygens_on_Si": 0.0, "share_of_its_oxygens_on_Hf": 0.6}}, "Si_O_Si_bridges": 44, "oxygens_on_one_Si": 8, "O_O_bonds": 0}, "structure_from_the_learned_potentials": {"cell_angstrom": [10.5, 10.5, 30.0], "elements": "Si O O O O O O Si O Si O O Si O Si Si O O O O O O O Si O Si Si Si O Si O O Si O Si O O O Si Si O O O O O O Si Si O O O O O O Si Si O O O O O Si Si O O O O Si O Si O Si O Hf Hf O Hf Hf Hf O O Hf Hf O O Hf Hf O Hf O O O O O O O Hf O Hf Hf O O O Hf O O O O O O Hf O O Hf O O O Hf O O O Hf O O O Hf O Hf O O O O O O O Hf Hf O Hf Hf O O O O O Te O O O Zr Te Te Te O O Te O O O Zr O O Te O O O O O", "tags": "000101010101000101100110101010011100000101101001111000110010110010111110122221212221221211212122211112212211221111111222222112211121212112212111111111111111111111111111", "positions_angstrom": [[4.192, 7.309, 6.424], [10.113, 2.678, 7.1], [5.676, 0.878, 5.302], [3.397, 5.153, 12.57], [7.445, 2.252, 6.807], [4.516, 7.443, 12.48], [2.158, 2.069, 6.578], [5.763, 8.253, 11.826], [2.629, 6.923, 6.196], [2.506, 4.426, 13.731], [1.363, 6.406, 8.524], [2.443, 6.891, 10.853], [7.486, 5.762, 8.758], [6.693, 7.176, 8.645], [5.198, 10.013, 6.121], [8.281, 0.343, 9.946], [8.448, 8.192, 6.557], [7.639, 5.245, 10.274], [1.089, 7.299, 13.603], [10.499, 6.681, 6.156], [5.989, 3.708, 5.434], [3.271, 2.714, 10.932], [0.022, 7.47, 10.853], [3.377, 1.341, 7.374], [9.379, 8.258, 13.295], [1.363, 6.176, 6.896], [10.302, 1.523, 11.713], [5.959, 2.256, 6.184], [5.876, 9.62, 12.656], [1.162, 3.162, 7.26], [6.44, 9.789, 7.142], [9.178, 5.543, 12.375], [1.077, 6.433, 10.124], [0.98, 1.564, 10.644], [8.837, 1.728, 7.404], [5.156, 6.067, 6.064], [8.263, 9.516, 8.96], [6.666, 4.734, 7.804], [5.213, 7.354, 9.262], [10.367, 4.476, 12.019], [4.788, 8.552, 5.517], [5.24, 1.756, 12.416], [4.766, 6.089, 10.242], [4.737, 2.256, 7.284], [6.909, 0.606, 10.781], [1.644, 3.34, 8.815], [6.424, 5.077, 6.21], [6.392, 0.625, 12.315], [9.336, 0.341, 11.185], [3.099, 2.899, 13.621], [0.933, 4.399, 13.236], [8.926, 6.031, 8.074], [8.643, 1.626, 9.012], [3.774, 10.405, 6.79], [3.665, 2.048, 12.368], [7.647, 5.779, 11.807], [4.245, 7.67, 8.021], [7.83, 5.786, 5.709], [5.34, 8.605, 10.293], [1.404, 4.589, 6.573], [9.604, 7.238, 19.125], [0.177, 8.076, 12.374], [8.938, 6.659, 6.564], [8.978, 0.225, 6.792], [0.33, 1.257, 13.248], [2.813, 1.052, 8.871], [0.6, 4.97, 10.662], [2.194, 2.196, 9.831], [9.659, 3.019, 11.817], [3.771, 6.328, 11.556], [7.097, 7.31, 11.839], [8.029, 9.513, 7.35], [1.239, 7.11, 16.404], [9.582, 1.483, 24.272], [4.334, 9.316, 23.171], [0.835, 7.877, 24.695], [6.083, 1.481, 24.272], [0.856, 3.159, 19.332], [9.582, 6.732, 24.271], [10.272, 9.269, 15.63], [2.584, 8.2, 22.878], [7.832, 9.319, 23.174], [2.583, 6.729, 24.268], [4.305, 4.246, 20.836], [0.829, 5.437, 24.637], [0.833, 4.066, 23.169], [9.567, 5.787, 20.642], [7.828, 5.439, 24.644], [0.809, 8.419, 19.377], [10.012, 2.2, 18.025], [7.834, 2.631, 24.698], [0.885, 6.882, 20.816], [6.083, 2.952, 22.883], [7.806, 6.945, 20.856], [7.834, 7.88, 24.698], [4.332, 7.878, 24.697], [7.831, 4.069, 23.172], [4.439, 6.943, 17.024], [2.698, 5.829, 17.069], [5.945, 0.248, 20.577], [7.715, 9.635, 21.015], [2.583, 2.949, 22.877], [4.331, 2.628, 24.696], [5.942, 5.524, 17.314], [7.828, 0.19, 24.647], [9.571, 0.23, 22.687], [4.177, 1.424, 20.572], [2.631, 4.973, 15.23], [0.835, 2.628, 24.696], [2.578, 0.225, 22.686], [2.561, 5.785, 20.528], [4.452, 6.726, 20.527], [2.573, 7.366, 18.926], [2.316, 0.555, 20.576], [4.286, 9.397, 20.772], [7.829, 4.372, 16.939], [6.207, 9.48, 18.962], [0.833, 9.316, 23.17], [9.581, 8.204, 22.883], [6.078, 0.229, 22.686], [0.829, 0.187, 24.639], [4.333, 4.067, 23.17], [2.579, 5.475, 22.685], [1.021, 9.46, 21.023], [1.931, 4.889, 18.725], [6.083, 6.729, 24.271], [6.077, 5.478, 22.685], [6.236, 5.609, 20.631], [3.973, 9.34, 17.387], [0.862, 4.392, 21.009], [4.333, 0.186, 24.642], [9.55, 4.421, 19.076], [6.084, 8.202, 22.883], [4.77, 1.684, 17.479], [9.57, 5.479, 22.686], [4.689, 2.86, 19.168], [7.951, 8.466, 19.456], [9.582, 2.953, 22.883], [2.583, 1.48, 24.269], [4.564, 8.176, 19.093], [4.332, 5.436, 24.641], [6.324, 9.404, 15.728], [6.45, 1.898, 19.677], [0.843, 1.782, 20.698], [1.254, 0.956, 16.26], [4.534, 8.851, 15.604], [4.286, 4.48, 17.622], [7.88, 4.412, 21.098], [6.381, 6.954, 18.756], [3.012, 0.738, 17.245], [8.181, 3.206, 18.455], [1.641, 10.435, 13.692], [10.29, 7.453, 15.099], [2.972, 0.574, 12.498], [2.58, 2.227, 18.736], [6.502, 1.101, 15.375], [7.383, 0.955, 13.585], [6.305, 3.128, 14.995], [3.735, 0.084, 15.226], [9.98, 0.355, 16.966], [6.379, 4.345, 18.993], [6.49, 5.871, 15.357], [7.529, 4.494, 14.615], [6.762, 4.861, 12.824], [9.581, 9.642, 18.524], [1.97, 10.132, 18.739], [1.076, 9.427, 12.147], [8.174, 1.128, 16.252]]}, "structure_after_r2SCAN": {"cell_angstrom": [10.5, 10.5, 30.0], "elements": "Si O O O O O O Si O Si O O Si O Si Si O O O O O O O Si O Si Si Si O Si O O Si O Si O O O Si Si O O O O O O Si Si O O O O O O Si Si O O O O O Si Si O O O O Si O Si O Si O Hf Hf O Hf Hf Hf O O Hf Hf O O Hf Hf O Hf O O O O O O O Hf O Hf Hf O O O Hf O O O O O O Hf O O Hf O O O Hf O O O Hf O O O Hf O Hf O O O O O O O Hf Hf O Hf Hf O O O O O Te O O O Zr Te Te Te O O Te O O O Zr O O Te O O O O O", "tags": "000101010101000101100110101010011100000101101001111000110010110010111110122221212221221211212122211112212211221111111222222112211121212112212111111111111111111111111111", "positions_angstrom": [[4.192, 7.309, 6.424], [10.113, 2.678, 7.1], [5.676, 0.878, 5.302], [3.389, 5.107, 12.455], [7.445, 2.252, 6.807], [4.473, 7.435, 12.438], [2.158, 2.069, 6.578], [5.758, 8.212, 11.817], [2.629, 6.923, 6.196], [2.495, 4.385, 13.603], [1.363, 6.406, 8.524], [2.385, 6.902, 10.845], [7.486, 5.762, 8.758], [6.693, 7.176, 8.645], [5.198, 10.013, 6.121], [8.263, 0.342, 9.932], [8.448, 8.192, 6.557], [7.645, 5.206, 10.245], [0.983, 7.248, 13.459], [10.499, 6.681, 6.156], [5.989, 3.708, 5.434], [3.235, 2.733, 10.912], [-0.059, 7.468, 10.753], [3.377, 1.341, 7.374], [9.29, 8.264, 13.183], [1.363, 6.176, 6.896], [10.278, 1.491, 11.697], [5.959, 2.256, 6.184], [5.896, 9.592, 12.621], [1.162, 3.162, 7.26], [6.44, 9.789, 7.142], [9.175, 5.526, 12.35], [1.029, 6.432, 10.104], [0.926, 1.556, 10.59], [8.837, 1.728, 7.404], [5.156, 6.067, 6.064], [8.263, 9.516, 8.96], [6.666, 4.734, 7.804], [5.213, 7.354, 9.262], [10.338, 4.439, 11.963], [4.788, 8.552, 5.517], [5.215, 1.721, 12.338], [4.725, 6.088, 10.2], [4.737, 2.256, 7.284], [6.863, 0.585, 10.705], [1.644, 3.34, 8.815], [6.424, 5.077, 6.21], [6.373, 0.611, 12.244], [9.292, 0.323, 11.178], [3.127, 2.88, 13.585], [0.929, 4.32, 13.142], [8.926, 6.031, 8.074], [8.643, 1.626, 9.012], [3.774, 10.405, 6.79], [3.646, 2.019, 12.32], [7.634, 5.695, 11.786], [4.245, 7.67, 8.021], [7.83, 5.786, 5.709], [5.352, 8.596, 10.289], [1.404, 4.589, 6.573], [9.724, 7.34, 18.687], [0.098, 8.093, 12.266], [8.938, 6.659, 6.564], [8.978, 0.225, 6.792], [0.333, 1.205, 13.209], [2.813, 1.052, 8.871], [0.551, 4.962, 10.61], [2.169, 2.186, 9.827], [9.62, 2.988, 11.783], [3.727, 6.33, 11.502], [7.038, 7.205, 11.852], [8.029, 9.513, 7.35], [1.235, 7.243, 16.239], [9.691, 1.538, 23.823], [4.444, 9.371, 22.722], [0.945, 7.932, 24.247], [6.192, 1.536, 23.824], [0.99, 3.267, 18.934], [9.691, 6.787, 23.822], [10.422, 9.379, 15.327], [2.693, 8.254, 22.43], [7.941, 9.374, 22.725], [2.693, 6.784, 23.819], [4.345, 4.35, 20.445], [0.939, 5.491, 24.189], [0.942, 4.12, 22.721], [9.787, 5.925, 20.2], [7.937, 5.494, 24.196], [0.916, 8.522, 18.894], [10.319, 2.206, 17.714], [7.943, 2.686, 24.249], [1.017, 7.017, 20.384], [6.193, 3.006, 22.434], [7.954, 7.007, 20.444], [7.944, 7.935, 24.25], [4.442, 7.932, 24.248], [7.941, 4.124, 22.724], [4.552, 7.066, 16.607], [2.767, 5.991, 16.777], [6.047, 0.35, 20.147], [7.805, 9.712, 20.584], [2.692, 3.004, 22.428], [4.44, 2.683, 24.248], [6.042, 5.621, 16.943], [7.938, 0.245, 24.198], [9.68, 0.285, 22.238], [4.279, 1.501, 20.159], [2.597, 5.026, 15.056], [0.945, 2.682, 24.247], [2.688, 0.28, 22.237], [2.695, 5.898, 20.148], [4.592, 6.852, 20.131], [2.727, 7.488, 18.542], [2.398, 0.646, 20.128], [4.407, 9.495, 20.328], [7.83, 4.401, 16.765], [6.326, 9.622, 18.522], [0.943, 9.37, 22.721], [9.691, 8.259, 22.434], [6.188, 0.284, 22.238], [0.939, 0.242, 24.191], [4.442, 4.122, 22.721], [2.689, 5.53, 22.236], [1.147, 9.548, 20.554], [2.064, 4.999, 18.382], [6.193, 6.784, 23.823], [6.186, 5.533, 22.236], [6.334, 5.815, 20.234], [4.014, 9.435, 17.025], [0.976, 4.525, 20.616], [4.443, 0.241, 24.193], [9.755, 4.595, 18.644], [6.193, 8.257, 22.434], [4.903, 1.798, 17.126], [9.68, 5.534, 22.237], [4.719, 2.982, 18.788], [8.073, 8.578, 19.017], [9.692, 3.008, 22.434], [2.692, 1.535, 23.821], [4.708, 8.299, 18.665], [4.442, 5.49, 24.192], [6.439, 9.239, 15.501], [6.543, 2.06, 19.304], [1.014, 1.927, 20.356], [1.453, 1.052, 15.692], [4.64, 8.896, 15.252], [4.378, 4.627, 17.294], [8.028, 4.39, 20.505], [6.5, 7.077, 18.358], [3.16, 0.86, 16.79], [8.167, 3.436, 18.524], [1.651, 10.382, 13.628], [10.243, 7.544, 14.958], [2.895, 0.588, 12.368], [2.706, 2.332, 18.324], [6.661, 1.093, 15.286], [7.408, 0.985, 13.452], [6.356, 3.055, 14.911], [4.009, 0.216, 14.912], [10.203, 0.528, 16.707], [6.407, 4.467, 18.68], [6.659, 5.842, 15.028], [7.652, 4.342, 14.495], [6.828, 4.645, 12.718], [9.646, 9.725, 18.158], [1.908, 10.308, 18.212], [0.997, 9.429, 12.061], [8.382, 1.191, 15.998]]}, "run_times": ["melt and quench of 2 cells with the learned potential PET-MAD, 64 runs (168 atoms): 2,189 to 7,628 s each on 4 vCPUs (AMD EPYC, Intel Xeon).", "r²SCAN relaxation, 128 runs (168 atoms): 124 to 956 s each on 16 vCPUs (AMD EPYC, Intel Xeon).", "HSE06 single point, 3 runs (168 atoms): 392 to 545 s each on 16 vCPUs (AMD EPYC)."]}